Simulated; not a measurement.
{"material": "A monolayer of AgGaP₂S₆, of CuInP₂S₆'s type", "series": ["A monolayer of AgGaP₂S₆: the biaxial strain changes", "Monolayers of CuInP₂S₆'s type, with X, Ga and S: the element X changes", "Monolayers of CuInP₂S₆'s type, with Ag, X and S: the element X changes", "Monolayers of CuInP₂S₆'s type, with Ag, Ga and X: the element X changes"], "method": "Plane-wave PAW DFT in VASP, with static nuclei and a dipole correction, for a free-standing layer. It's relaxed in r²SCAN+rVV10 at 600 eV and 6×6 k-points, and everything is relaxed again in each of r²SCAN, PBEsol and LDA. The polar form's lattice is relaxed. HSE06 gives single points on the r²SCAN+rVV10 structures, at 350 eV and 3×3 k-points. Levels are generalised Kohn–Sham ones, on the mesh and the lines of symmetry, or for HSE06 on its mesh and at the main method's edges and valleys. Spin–orbit coupling is left out unless it's named, and starts with spin were tried in r²SCAN+rVV10. The layer's type of structure is assumed, and it may never have been made in that form. The polar form is tested by shaking it and relaxing it again without symmetry, in one cell. A reversal is the same in every cell, on the polar form's lattice. Its path is a climbing-image elastic band without symmetry, by way of the lowest of several forms that lie midway between the polarities. Any other of those that lies under that band's top gets a band too, and the lowest top, to within 1%, is the barrier. It's tested for a lower way beside it, by its curvatures or, if it's a midway form, by a shake. HSE06's barrier is only the highest of its energies at the summits and wells of r²SCAN+rVV10's path, and not its own saddle's. Real layers switch by nuclei and moving walls, so the barrier gives no coercive field or Curie temperature. The FFT grids are set by hand, so that compared runs share them, and VASP warns wherever one is under its accurate size.", "definitions": "The cell is hexagonal, with 10 atoms. The polar shift is the height of the mobile ion (Cu or Ag) over the middle of the chalcogens' two planes. The potential's step is the electrostatic potential in the vacuum above less that below, and so is positive where the dipole points up. An electron's vacuum level is that much higher below than above. The polarisation is the dipole per area, which is ε₀ times the step.", "known_errors": ["Against measurements, r²SCAN+rVV10's mean absolute error, as a share of their mean, is 0.4% for lattice constants (16 values; 8% in changes between like cases, with 15 of 16 the right way; mark met); 21% for polar displacements in the types of NbOI₂ and CuInP₂S₆ (8 values, mostly too low; 33% in changes between like cases, with 5 of 5 the right way; mark missed); 5% for the metals' pairing in NbOI₂'s type (3 values, mostly too high; 16% in changes between like cases, with 3 of 3 the right way; mark met); and it's right on whether one cell is polar, antipolar or centred for 17 of 17 compounds (mark met). The marks are our own, and were set beforehand. Nearly all those measurements are of bulk crystals, and some at room temperature. They don't include the lattices of SnS, SnSe, GeS or GeSe, on which the methods differ far more.", "Polarisations and barriers weren't checked against measurements. In an early sample of these monolayers, r²SCAN+rVV10's barriers differ from the RPA's by 4.6% (4 cases, mostly above, and 8% at worst). A barrier depends steeply on the lattice. Repeats with other shakes and four times the search found no lower form, and moved the relaxed barriers by up to 0.2 meV a cell in SnS, GeSe and In₂Se₃, and 2.5 meV (0.9%) in CuInP₂S₆.", "In an early sample, Quantum ESPRESSO differs from VASP by 0.1% (2 cases, mostly below, and 0.8% at worst) in the polarisation, and 3.0% (2 cases, and 47% at worst) in the barrier. Each such percentage is the sum of the differences' sizes over the sum of the values'. A later case can differ by more than the sample's worst.", "Band edges and gaps weren't checked against measurements. These methods' gaps, HSE06's included, are usually under a free layer's quasiparticle gap."], "verdict": {"r²SCAN+rVV10": "It has no polar well of 0.1 meV a cell or more.", "r²SCAN": "It has no polar well of 0.1 meV a cell or more.", "PBEsol": "It has no polar well of 0.1 meV a cell or more.", "LDA": "It has no polar well of 0.1 meV a cell or more.", "methods_agree_on_whether_it_has_a_stable_polar_form": "yes"}, "form_relaxed_from_a_polar_start": {"r²SCAN+rVV10": {"lattice_A": [6.046], "thickness_A": 3.27, "polar_shift_A": -0.002}, "r²SCAN": {"lattice_A": [6.074], "thickness_A": 3.27, "polar_shift_A": 0.001}, "PBEsol": {"lattice_A": [6.006], "thickness_A": 3.26, "polar_shift_A": 0.001}, "LDA": {"lattice_A": [5.947], "thickness_A": 3.24, "polar_shift_A": 0.0}, "r²SCAN+rVV10_bonds_A": ["Ag: 6 S at 2.74", "Ga: 6 S at 2.50"], "potential's_step_V": {"r²SCAN+rVV10": 0.0, "r²SCAN": 0.001, "PBEsol": 0.0, "LDA": -0.001, "HSE06": 0.0}, "gap_eV": {"r²SCAN+rVV10": 1.707, "r²SCAN": 1.688, "PBEsol": 1.388, "PBEsol with spin–orbit coupling": 1.379, "LDA": 1.375, "HSE06": 2.406}, "valence_and_conduction_edges_against_the_vacuum_above_eV": {"r²SCAN+rVV10": [-6.038, -4.331], "r²SCAN": [-6.064, -4.375], "PBEsol": [-5.743, -4.354], "PBEsol with spin–orbit coupling": [-5.732, -4.354], "LDA": [-5.849, -4.474], "HSE06": [-6.504, -4.098]}, "their_places": {"r²SCAN+rVV10": ["K", "Γ"], "PBEsol with spin–orbit coupling": ["K", "Γ"], "HSE06": ["K", "Γ"]}}, "other_forms'_energies_on_that_lattice_meV_per_cell": {"with no polar shift": {"r²SCAN+rVV10": 0.0, "r²SCAN": -0.02, "PBEsol": 0.0, "LDA": 0.0}}, "other_forms'_energies_on_their_own_lattices_meV_per_cell": {"with no polar shift": {"r²SCAN+rVV10": 0.0, "r²SCAN": -0.02, "PBEsol": 0.0, "LDA": 0.0}}, "other_forms_in_larger_cells": {"search": "The learned potential PET-MAD relaxed 96 shaken starts in cells of 1×1, 2×1 and 1×2, on the polar form's lattice. It found no other form lower than 10 meV an atom above the polar one."}, "r²SCAN+rVV10_structure_relaxed_from_a_polar_start": {"cell_A": [[5.2363, -3.0232, 0.0], [5.2363, 3.0232, 0.0], [0.0, 0.0, 18.0]], "fractional_positions": {"Ag": "0.3333 0.3333 0.4999", "Ga": "0.6667 0.6667 0.5000", "P": "0.0000 0.0000 0.5614; 0.0000 0.0000 0.4386", "S": "0.9658 0.3405 0.5909; 0.6938 0.3405 0.4091; 0.6938 0.9658 0.5909; 0.9657 0.6938 0.4091; 0.3405 0.6938 0.5909; 0.3405 0.9657 0.4091"}}, "run_times": ["r²SCAN+rVV10 relaxation in VASP, 6 runs (10 atoms): 131 to 1,855 s each on 16 vCPUs (AMD EPYC, Intel Xeon).", "r²SCAN+rVV10 single point and bands in VASP (10 atoms): 379 s on 32 vCPUs (AMD EPYC).", "r²SCAN+rVV10 relaxation in VASP (10 atoms): 1,847 s on 32 vCPUs (Intel Xeon).", "r²SCAN relaxation in VASP, 4 runs (10 atoms): 203 to 1,919 s each on 16 vCPUs (AMD EPYC).", "r²SCAN single point and bands in VASP (10 atoms): 204 s on 32 vCPUs (AMD EPYC).", "r²SCAN relaxation in VASP (10 atoms): 866 s on 32 vCPUs (AMD EPYC).", "PBEsol relaxation in VASP, 4 runs (10 atoms): 65 to 1,838 s each on 8 vCPUs (Intel Xeon).", "PBEsol single point and bands in VASP (10 atoms): 187 s on 16 vCPUs (AMD EPYC).", "PBEsol single point and bands with spin–orbit coupling in VASP (10 atoms): 579 s on 32 vCPUs (AMD EPYC).", "PBEsol relaxation in VASP (10 atoms): 1,154 s on 16 vCPUs (AMD EPYC).", "LDA relaxation in VASP, 3 runs (10 atoms): 57 to 1,459 s each on 8 vCPUs (AMD EPYC, Intel Xeon).", "LDA single point and bands in VASP (10 atoms): 137 s on 16 vCPUs (AMD EPYC).", "LDA relaxation in VASP (10 atoms): 1,098 s on 16 vCPUs (AMD EPYC).", "HSE06 single point in VASP (10 atoms): 217 s on 32 vCPUs (Intel Xeon).", "r²SCAN+rVV10 single points with spin in VASP (10 atoms): 548 s on 16 vCPUs (AMD EPYC).", "a search for other forms with the learned potential PET-MAD (20 atoms): 140 s on 16 vCPUs (AMD EPYC)."]}